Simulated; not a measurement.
{"material": "amorphous Ge₅₀Si₅₀ oxide", "family": "silicate glasses and oxynitrides", "design": {"base": "Si", "second": "Ge", "second_percent": 50, "third": null, "third_percent": 0, "fourth": null, "fourth_percent": 0, "nitrogen": 0}, "nominal_atomic_percent": {"Ge": 16.67, "O": 66.67, "Si": 16.67}, "method": "The learned potential PET-MAD-S 1.6 cooled 6 melts of about 102 atoms (starting temperature 3800 to 4300 K) at 84 to 94 K/ps, with its pressure corrected to DFT's, to 45% of their starting temperature, and then to 300 K in a few ps. r²SCAN+rVV10 then relaxed each glass's atoms and volume at 0 K. Springs kept the hot anions from pairing. So fast a quench leaves more disorder than a real glass has, and the composition may really crystallise or unmix. VASP then calculated the cells in r²SCAN+rVV10 at one k-point, without spin. A cell counts as relaxed if no force is over 0.15 eV/Å. A learned potential proposes how the ions follow a strain or a field, and directions in which it slides are pinned. That can leave one cell's modulus a fifth too high. The moduli are Voigt's averages, an upper bound. Neighbours are counted within 1.32 times the cation's usual distance to its three nearest anions, and their means are over the cations. The mean bond length averages each kind of bond's median. The formation energy is from the elements' crystals and molecules, whose runs had their own cutoff and k-meshes, with no correction. The electrons' responses are plain r²SCAN's. The spectrum is of independent electrons on a finer mesh, with the empty bands raised by HSE06's shift. Tauc's line is fitted where α is 30,000 to 200,000 per cm, and no gap is given where it ends well below the cells' lowest transitions. The index is at 633 nm, from ε∞ in a finite field, with that spectrum's dispersion.", "check_against_measurements": {"summary": "Against measurements on dense films and bulk glasses of oxides and oxynitrides, this method's mean error, and its root-mean-square error in a change, were: density 1% low and 5% (45 cases); Young's modulus 18% low and 21% (29 cases); index 1% high and 3% (34 cases); dielectric constant κ 3% low and 37% (76 cases); Tauc gap 13% low and 23% (31 cases, and 1 with no value). Over amorphous materials of all sorts, they were 1% high and 2% for 50 bond lengths, and 1% high and 13% for 53 coordination numbers. No formation energy or thermal conductivity was compared.", "properties": {"density": {"bar": "met", "least_change_taken_as_resolved": "12%"}, "Young's modulus": {"bar": "missed, with an error in a change of 21% (23% among films), against a bar of 11% and 64% for predicting no change", "least_change_taken_as_resolved": "26%"}, "refractive index": {"bar": "missed, with an error in a change of 4.1% among films, against a bar of 3.5% and 19% for predicting no change", "least_change_taken_as_resolved": "7%"}, "dielectric constant κ": {"bar": "missed, with an error in a change of 37% (45% among films), against a bar of 15% and 90% for predicting no change", "least_change_taken_as_resolved": "45%"}, "Tauc gap": {"bar": "missed, with an error in a change of 23%, against a bar of 9% and 39% for predicting no change", "least_change_taken_as_resolved": "26%"}, "mean bond length": {"bar": "missed, with an error in a change of 2.7% among films, against a bar of 2% and 22% for predicting no change", "least_change_taken_as_resolved": "4%"}, "mean coordination number": {"bar": "missed, with an error in a change of 13% (15% among films), against a bar of 10% and 69% for predicting no change", "least_change_taken_as_resolved": "17%"}}}, "density_g_per_cm3": {"mean": 2.931, "standard_error": 0.024, "cells": 6}, "youngs_modulus_gpa": {"mean": 55.79, "standard_error": 1.455, "cells": 6}, "refractive_index": {"mean": 1.536, "standard_error": 0.004, "cells": 4}, "static_dielectric_constant": {"mean": 4.595, "standard_error": 0.05, "cells": 4}, "tauc_gap_ev": {"mean": 5.573, "standard_error": 0.05, "cells": 4}, "mean_coordination": {"mean": 4.02, "standard_error": 0.01, "cells": 6}, "mean_bond_length_angstrom": {"mean": 1.685, "standard_error": 0.002, "cells": 6}, "formation_energy_ev_per_atom": {"mean": -2.341, "standard_error": 0.009, "cells": 6}, "reuss_lower_bound_on_youngs_modulus_gpa": 48.898, "neighbours": {"Ge": {"O": {"number": 4.039, "median_distance_angstrom": 1.748}}, "O": {"Ge": {"number": 1.01, "median_distance_angstrom": 1.748}, "Si": {"number": 1.0, "median_distance_angstrom": 1.622}}, "Si": {"O": {"number": 4.0, "median_distance_angstrom": 1.622}}}, "spectrum": {"note": "Near and below the gap it includes the defect states that so fast a quench leaves.", "photon_energy_ev": [4.6, 5.1, 5.6, 6.1, 6.6, 7.1, 7.6, 8.1, 8.6], "epsilon_2": [0.0, 0.0, 0.005, 0.066, 0.25, 0.538, 0.802, 0.892, 0.925]}, "notes_on_the_results": {"remarks": ["HSE06's highest filled and lowest empty levels at Γ, which may be a defect's, lie 5.75, 5.61, 5.83, 5.48 eV apart in the cells. It puts the six levels on each side of the gap 1.36 eV further apart, on average, than r²SCAN does.", "Tauc's line is fitted to the cells' mean r²SCAN spectrum of independent electrons, raised by that much, where α is 30,000 to 200,000 cm⁻¹. α first reaches 10,000 cm⁻¹ at 6.05 eV and 100,000 cm⁻¹ at 7.05 eV.", "The cells' own indices are 1.538, 1.525, 1.545, 1.534, and those cells' mean density is 2.922 g/cm³."]}, "run_times": ["melt and quench on the learned potential PET-MAD-S 1.6 (with VASP's single points, to correct its pressure), 6 runs (102 atoms): 4,140 to 12,343 s each on 4 vCPUs (AMD EPYC, Intel Xeon).", "r²SCAN+rVV10 relaxation in VASP, 6 runs (102 atoms): 660 to 1,253 s each on 16 vCPUs (AMD EPYC, Intel Xeon).", "r²SCAN response to a field in VASP, 4 runs (102 atoms): 1,371 to 3,513 s each on 16 vCPUs (AMD EPYC, Intel Xeon).", "r²SCAN+rVV10 force constants in VASP, 4 runs (102 atoms): 1,159 to 1,929 s each on 16 vCPUs (AMD EPYC).", "r²SCAN+rVV10 elastic constants in VASP, 6 runs (102 atoms): 1,982 to 3,328 s each on 16 vCPUs (AMD EPYC, Intel Xeon).", "HSE06 levels in VASP, 4 runs (102 atoms): 207 to 339 s each on 16 vCPUs (AMD EPYC).", "r²SCAN optical spectrum in VASP, 4 runs (102 atoms): 770 to 1,156 s each on 16 vCPUs (AMD EPYC, Intel Xeon).", "r²SCAN response to a field in VASP (again, by damped steps, as the Born charges had missed their sum rule), 2 runs (102 atoms): 1,600 to 3,759 s each on 16 vCPUs (AMD EPYC, Intel Xeon)."]}